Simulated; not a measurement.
{"formula": "La2Ni", "space_group": "C2/m", "property": "magnetic ground state among collinear orders", "method": {"name": "r²SCAN", "program": "dft", "known_error": "On metals of V to Ni other than oxides and halides in our tests, it told rightly whether a magnet has a net moment or is an antiferromagnet in 82 of 96, made strong magnets' net moments 14% too large on average, and gave moments to 13 of 22 that have no magnetic order. Its competing phases and elements may have used one too. Put on one zero, their energies agreed within 0.13 meV per atom in nine of ten, but about one magnetic run in fifty ended in another state."}, "notes": ["The moments are spins alone, and a site's is that within a sphere whose radius is about 0.4 of its atom's shortest bond.", "A label such as La1 counts that element's sites, in the structure's order.", "The polarisation is averaged over about 0.1 eV."], "caution": "Some of these results are doubtful; see the notes after them.", "values": {"magnetic_order": "ferromagnetic", "kind_of_order_is_decided_in_this_method": false, "net_moment_μB_per_formula_unit": 0.42, "magnetisation_T": 0.058, "site_moments_μB": {"La1": 0.06, "La2": 0.03, "Ni": 0.08}, "spin_polarisation_at_fermi_level_percent": 1, "list_of_orders": [{"order": "parallel spins", "energy_meV_per_magnetic_atom": 0}, {"order": "no moments", "energy_meV_per_magnetic_atom": 7.7}]}, "structure": {"cell": {"a": 12.914, "b": 3.843, "c": 8.581, "beta": 127.3}, "sites": [["La", "4i", 0.0855, 0, 0.3958], ["La", "4i", 0.3289, 0, 0.922], ["Ni", "4i", 0.3756, 0, 0.3135]], "relaxed_in": "r²SCAN", "starting_structure": "a calculated one from the Alexandria database"}, "ground_state": {"method": "r²SCAN", "program": "dft", "energy_above_hull_meV_per_atom": 17}, "notes_on_the_results": {"notes": ["By their coarse meshes of k-points, the list's energies can be several meV off.", "The magnetic order is undecided, since a rougher run with opposed spins, which are slight within the atomic spheres, ended near or below parallel spins and wasn't followed up. The values are for the lowest of the other states. DFT often gives a metal weak moments that the real one lacks, so this one's may not be real.", "No state is clearly lower than this one, of those found from eight collinear starts. The list's distances and energies, per magnetic atom, are from rougher runs with fewer k-points, on the structure relaxed from parallel spins. With the two compared states relaxed and with the full k-points, the best other state lies 6.9 meV per magnetic atom higher. One rougher run, whose opposed spins are slight within the atomic spheres, ended 3.0 meV per magnetic atom above parallel spins, and isn't counted among the other states. So parallel spins may lead by less or not at all. The atoms that count as magnetic here are half of the La and all of the Ni."]}}